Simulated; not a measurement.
{"property": "adsorption energy", "adsorbate": "S", "adsorbate_name": "sulfur atom", "adsorbate_formula": "S", "surface": "TiN(111), with a full layer of NH in the places of the next N", "series": ["Adsorption of single atoms on TiN(111), with a full layer of NH in the places of the next N, changing the element"], "definition": "The energy of the slab with one adsorbate, less those of the relaxed clean slab and the free adsorbate, so that a negative one means binding. It has no zero-point, thermal or spin–orbit term.", "method": "Plane-wave PAW DFT, with a dipole correction and Gaussian smearing of 0.2 eV, extrapolated to none. r²SCAN+rVV10 relaxed the slabs at a cutoff of 570 eV with a shifted 2×2 mesh, and their energies are single points with a shifted 3×3 mesh. rev-vdW-DF2, vdW-DF2 and RPBE each relaxed the lowest structure and its references again, with no search of its own (so a looser form may be lower in it) and with the slab scaled to its own lattice, at 510 eV (570 for vdW-DF2). The free adsorbate is in a box, at Γ with 0.01 eV of smearing. The DFT code's cutoffs are the middle of a smooth edge, and its single points have its search for lower electronic states. The slab's runs have no spin, and that with the adsorbate was tested for a magnetic state.", "slab": "The slab was cut from the bulk crystal, with 7 atomic layers, of which 4 are Ti. The lowest 3 are held at the bulk's places. A held layer of O covers its back. Its cell has 48 Ti, 48 N, 12 H and 12 O, and one adsorbate on one side, which is 1.08 per nm².", "search": "The learned potential PET-MAD with D3 and another learned potential proposed poses from 128 starts and 8 further moves. DFT took a few steps in 5 trials, and went on to relax 1. The search didn't look for reactions with the surface or for sites beneath it, which may lie lower. Starts were put in contact, so a barrier may lie between the gas and a structure here.", "known_errors": "This sort of face wasn't checked against measurements. On others r²SCAN+rVV10 mostly bound small adsorbates too strongly, with mean errors of 23% for atoms, radicals and CO on bare metals, 31% for other molecules there and 41% on bare conducting compounds. Against the RPA on its own structures, on Cu, Ru, Mo and TiN, r²SCAN+rVV10 bound molecules more strongly by 0.42 eV on average (44%, in 38 cases), and atoms and radicals by 0.45 eV (12%, in 17). rev-vdW-DF2 did so by 21% and 13%. In 70 random cases, two searches that were at least as thorough as this one differed by over 0.05 eV in five (by up to 1.2 eV, or about 50%), and in a sixth only one of them found a minimum with the molecule whole. So a lower structure is missed in a few per cent or more. In 25 cases, 1.3 to 2 times the area moved the energy by 0.02 eV on average (1%), and 0.19 at most. On ten metallic faces two more held layers moved CO's and O's energies by 0.06 eV on average (2%), and by 0.13 at most.", "notes": ["The full, ordered layer is an idealised ending."], "adsorption_energy_eV": {"r²SCAN+rVV10": -3.2, "rev-vdW-DF2": -2.92, "vdW-DF2": -3.43, "RPBE": -2.92}, "in_r²SCAN+rVV10": {"geometry": {"about": "A bond here is a distance within 0.4 Å of the sum of two covalent radii, or 0.3 Å with H.", "binding": "It is bonded to 1 Ti of the surface. Within the slab 3 Ti–N bonds opened.", "bonds_to_the_surface": {"adsorbate S to surface Ti (which had 6 N among its neighbours)": {"ang": [2.13], "bond_index_ICOBI": [1.87]}}, "height_of_its_lowest_S_over_the_outermost_N_ang": 2.85, "largest_move_in_the_slab_but_for_H_ang": {"Ti": 1.81}, "shortest_distance_to_its_periodic_images_ang": 10.35}, "parts_of_the_energy_eV": {"straining_the_slab": 3.02, "joining_the_two_in_those_shapes": -6.22}, "rVV10's_term_within_the_whole_eV": -0.01, "bader_charges_e": {"net_on_the_adsorbate's_atoms": -0.97, "at_its_closest_bonds_before_and_after": {"surface Ti (which had 6 N among its neighbours)": [2.0, 1.96]}}, "work_function_clean_and_covered_eV": [2.49, 4.49], "d_band_centre_of_the_clean_site_from_the_fermi_level_eV": {"Ti": 1.08}, "moments_muB": {"free_adsorbate": 2.0, "clean_slab": 0.0, "slab_with_the_adsorbate": 0.0, "of_which_on_the_adsorbate_by_hirshfeld": 0.0}, "vibrations": {"about": "Harmonic and unscaled. The slab is fixed but for atoms bonded to the adsorbate (unless 6.5 or more times as heavy as their partner), so some modes are partly the slab's. The zero-point change is with all of it fixed. The adsorbed list has only modes with over 12% of their kinetic energy on the adsorbate. Modes against the surface are rough, and those under 100 cm⁻¹ aren't listed.", "adsorbed_per_cm": [558], "change_of_zero_point_energy_on_adsorption_eV": 0.04}, "structure": {"about": "In Å, from the slab's nearest atom, with z along the outward normal.", "cell_ang": [[10.347, 0.0, 0.0], [-5.174, 8.961, 0.0], [0.0, 0.0, 27.0]], "adsorbate": ["S 0.00 -0.01 2.13"], "nearest_atoms_of_the_slab": ["Ti 0.00 0.00 0.00", "H 2.41 0.00 0.27", "H -1.21 -2.09 0.26", "H -1.21 2.09 0.27", "N -0.94 -1.62 -0.60", "N 1.87 0.00 -0.60", "N -0.94 1.62 -0.60", "H 1.70 2.94 0.26", "H 1.70 -2.95 0.26", "H -3.41 -0.01 0.26", "N 0.88 1.52 -3.07", "N -1.76 0.00 -3.07", "N 0.88 -1.53 -3.07"]}}, "as_the_other_functionals_relaxed_it": {"rev-vdW-DF2": {"lattice_longer_by_percent": 0.1, "bond_from_its_S_to_Ti_ang": 2.13}, "vdW-DF2": {"lattice_longer_by_percent": 2.5, "bond_from_its_S_to_Ti_ang": 2.15}, "RPBE": {"lattice_longer_by_percent": 1.2, "bond_from_its_S_to_Ti_ang": 2.15}}, "orbital_levels_from_the_vacuum_eV": {"about": "An empty level within 1.2 eV of the vacuum is left out.", "r²SCAN+rVV10": {"free_adsorbate": {"highest_filled": -6.37, "lowest_empty": -5.07}}}, "runs_below": "They are those on the slab with its adsorbate, and any that ran out of memory. The references' had like inputs, and are left out with their warnings. The first steps were stopped after six on purpose, which the DFT code can call a failure.", "run_times": ["relaxations with a learned potential, and not DFT (121 atoms): 4 s on one shared H100.", "search for poses with the learned potential PET-MAD-S 1.6.0 and D3 (121 atoms): 607 s on 16 vCPUs (AMD EPYC).", "r²SCAN+rVV10 first steps from several poses in the DFT code, 2 runs (121 atoms): 110 to 451 s each on 8 vCPUs (AMD EPYC).", "r²SCAN+rVV10 forces at displaced structures, for vibrations, in the DFT code (121 atoms): 914 s on 8 vCPUs (Intel Xeon).", "r²SCAN+rVV10 single point (121 atoms): 618 s on 16 vCPUs (AMD EPYC).", "rev-vdW-DF2 relaxation (121 atoms): 94 s on 8 vCPUs (AMD EPYC).", "rev-vdW-DF2 single point (121 atoms): 165 s on 8 vCPUs (Intel Xeon).", "vdW-DF2 relaxation (121 atoms): 188 s on 8 vCPUs (AMD EPYC).", "vdW-DF2 single point (121 atoms): 183 s on 8 vCPUs (AMD EPYC).", "RPBE relaxation (121 atoms): 145 s on 8 vCPUs (Intel Xeon).", "RPBE single point (121 atoms): 304 s on 8 vCPUs (Intel Xeon)."]}